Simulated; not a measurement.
{"formula": "TiCuSi", "space_group": "P-62m", "property": "altermagnetism and spin splitting", "method": {"name": "r²SCAN", "program": "dft", "known_error": "Its classing of a given order agreed with a second analysis for all 137 antiferromagnets in our tests, so it is as sure as the calculated order and structure."}, "notes": ["The remaining notes are on the crystal's structure and ground state.", "r²SCAN can give a metal moments that are too large, or that the real one lacks, and can choose the wrong order."], "caution": "The crystal's structure or ground state is in some doubt; see the notes after the results.", "values": {"is_altermagnet": false, "largest_spin_moment_within_a_sphere_μB": 0.6}, "structure": {"cell": {"a": 6.128, "c": 3.784}, "sites": [["Ti", "3f", 0.4253, 0, 0], ["Cu", "3g", 0.7568, 0, 0.5], ["Si", "1a", 0, 0, 0], ["Si", "2d", "1/3", "2/3", 0.5]], "relaxed_in": "r²SCAN", "starting_structure": "a calculated one from the Alexandria database"}, "ground_state": {"method": "r²SCAN", "program": "dft", "energy_above_hull_meV_per_atom": 25, "magnetic_order": "antiferromagnetic"}, "notes_on_the_results": {"notes": ["In the calculated order, spins are parallel out to 3.16 Å, and opposed in all of the Ti–Ti pairs at 3.78 Å and in none at 4.51 Å. The real crystal's pattern can be another.", "It isn't an altermagnet, since a translation takes one spin's atoms to the other's, which makes the two spins' bands the same at every k-point. None of the orders that were searched is one.", "The remaining notes are on the crystal's structure and ground state.", "The crystal lies 25 meV per atom above another structure of this formula, one from the Materials Project in space group Pnma."]}}